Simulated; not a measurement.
{"reaction": "WF6(NMe3) → WF6 + NMe3", "what": "Loss of NMe3 from hexafluoro(trimethylamine)tungsten as a neutral molecule, in the gas", "ligands": {"NMe3": "trimethylamine"}, "about": "Each species is calculated as one uncharged molecule in vacuum, in its lowest form found, whatever its form in a real solid, liquid or vapour. Molecules are chosen to fill series, and some have never been made.", "series": ["Loss of L from WF6L as a neutral molecule, in the gas"], "method": {"program": "The DFT code, in Gaussian basis sets, with all electrons and scalar relativity (X2C).", "structures": "Shapes, conformers and spins were searched with the learned potential OrbMol-v2. The lowest few of each spin were then relaxed in PBE0-D3(BJ), which also gave the harmonic vibrations. That used x2c-TZVPPall on C and H, and the energies' basis on other atoms.", "energies": "Single points on those structures, each with a search for lower electronic states, in x2c-TZVPPall (quadruple zeta from K on) with added diffuse functions, and with no counterpoise correction. Open shells are unrestricted, and so is a singlet where that lowers it. Each species has the spin that is lowest in ωB97M-V, which is the main method. ωB97M(2) is a double hybrid.", "CCSD(T)": "On restricted Hartree–Fock orbitals, in x2c-TZVPPall, plus MP2's change on going to x2c-QZVPPall with added diffuse functions. Hf to Hg instead have cc-pwCVTZ-PP and cc-pwCVQZ-PP, with core potentials. The valence is correlated, with any shells just under it, and the rest is frozen. It isn't extrapolated to a complete basis.", "thermal_terms": "An ideal gas at 1 bar, of rigid rotors with PBE0-D3(BJ)'s unscaled harmonic vibrations. The entropy of modes under about 100 cm⁻¹ is damped by Grimme's formula. Only one conformer counts, so entropies and free energies of floppy molecules are rough. All the methods share these terms, and the spin–orbit shift.", "charges_and_bond_orders": "Intrinsic charges and spin populations come from the DFT code's own form of intrinsic atomic orbitals, and bond orders are Wiberg–Mayer indices in similar orbitals.", "spin_orbit_coupling": "Its shift is that of self-consistent two-component PBE0, in a triple-zeta basis with spin–orbit core potentials on heavy atoms. A light degenerate radical has its first-order lowering instead, and a free F, Cl or Br atom has its hydride's shift plus that lowering (an atom's from the DFT code's built-in PBE atom)."}, "check_against_measurements": "On 25 measured binding enthalpies of neutral ligands (mostly CO on transition metals, and amines and ethers on group 13), ωB97M-V is off by a mean of 13 kJ/mol (12%), and misses the marks that were set beforehand. Its changes between like molecules are 52% off, and 23 of the 27 clear ones have the right sign. The other methods' mean errors are PBE0-D3(BJ) 14% (a miss), r²SCAN-D4 17% (a miss), ωB97M(2) 27% (a miss), CCSD(T) 9.9% on 18. CCSD(T)'s leaves out 2 cases with a free Cu atom or opposed spins, withheld by a rule made after this check showed that such values can be far off.", "check_of_the_search": "Of 139 random reactions that were searched again, with 2.5 times the effort and other random starts, 0 of 263 species and 2 of 32 saddles came out over 4 kJ/mol lower. The largest fall in a barrier was 41 kJ/mol (13%). The reaction enthalpies moved by a mean of 0.1 kJ/mol (0.04%). That leaves out 1 whose repeat hadn't ended.", "products_less_reactants": {"enthalpy_at_298_K_kJ_per_mol": {"ωB97M-V": 47.3, "PBE0-D3(BJ)": 37.2, "r²SCAN-D4": 45.7, "ωB97M(2)": 50.4, "CCSD(T)": 46.6}, "agreement": "The 5 values agree on its sign. They span 13 kJ/mol, or 28% of ωB97M-V's.", "its_parts_kJ_per_mol": {"ωB97M-V electronic energy": 58.5, "spin–orbit shift": 0.5, "PBE0-D3(BJ) zero-point energy": -14.9, "heating to 298 K": 3.1}, "PBE0-D3(BJ)_entropy_at_298_K_J_per_mol_K": 174, "ωB97M-V_Gibbs_energy_at_1_bar_kJ_per_mol": {"298 K": -5, "500 K": -41, "700 K": -76}, "D3(BJ)_dispersion's_part_of_PBE0's_value_kJ_per_mol": 19.6}, "the_broken_bond_in_PBE0-D3(BJ)": {"ligand": "NMe3", "distances_Å": {"W–N": 2.449}, "bond_order": 0.37, "relaxed_force_constant_N_per_m": 71, "ligand's_intrinsic_charge_e": 0.28, "ligand's_Bader_charge_e": 0.24, "electronic_energy_to_part_the_unrelaxed_fragments_kJ_per_mol": 167, "their_relaxation_afterwards_kJ_per_mol": {"the rest": -110, "the ligand": -8}}, "ceilings_on_the_rate": {"method": "A rough ceiling, as no path was searched: the equilibrium constant, times the rate at which the two products would rejoin if every collision of hard spheres 5 Å across did so, and at most kT/h. A barrier to rejoining, a change of spin or the need to line up makes the real rate lower, perhaps by powers of ten. It's the forward rate alone, in the high-pressure limit, so a small molecule at a reactor's pressure can be far slower, and a surface far faster. The rates aren't checked against measurements, and an error of 10 kJ/mol changes one 8-fold at 300 °C. The methods share their entropies, whose error can be tenfold too, and isn't in the spread.", "200 °C": "In every method it's at the cap that kT/h sets, 10^13.0 per s, so the energies don't limit it.", "300 °C": "In every method it's at the cap that kT/h sets, 10^13.1 per s, so the energies don't limit it.", "400 °C": "In every method it's at the cap that kT/h sets, 10^13.1 per s, so the energies don't limit it."}, "species": [{"species": "WF6(NMe3)", "name": "hexafluoro(trimethylamine)tungsten", "formula": "C3H9F6NW", "spin": "singlet", "starts_relaxed": {"by the learned potential": 40, "by DFT, until clearly higher": 3}, "in_PBE0-D3(BJ)": {"bonds_to_the_centre": [{"ligand": "F", "count": 5, "distances_Å": {"W–F": 1.86}, "bond_order": 0.75, "relaxed_force_constant_N_per_m": 402, "ligand's_intrinsic_charge_e": -0.46}, {"ligand": "F", "count": 1, "distances_Å": {"W–F": 1.85}, "bond_order": 0.79, "relaxed_force_constant_N_per_m": 422, "ligand's_intrinsic_charge_e": -0.43}, {"ligand": "NMe3", "count": 1, "distances_Å": {"W–N": 2.449}, "bond_order": 0.37, "relaxed_force_constant_N_per_m": 71, "ligand's_intrinsic_charge_e": 0.28}], "angles_degrees": {"F–W–F": [77, 79, 80, 87, 96, 125, 130, 149], "F–W–N": [73, 77, 137, 147]}, "centre's_charge_e": {"intrinsic": 2.42, "Bader": 3.47}, "dipole_moment_D": 5.73, "highest_filled_level_eV": -9.18, "orbital_gap_eV": 5.86, "zero_point_energy_kJ_per_mol": 368.9, "entropy_at_298_K_J_per_mol_K": 467, "strongest_harmonic_infrared_bands_[cm⁻¹,km/mol]": [[342, 43], [666, 378], [680, 228], [725, 53], [3055, 82]], "atoms_Å": "W 0.000 0.000 0.000; F 1.813 -0.400 0.118; F 0.080 -1.505 -1.072; F 0.216 0.011 1.848; F -1.471 -0.993 0.538; F -1.344 1.286 -0.059; F 0.369 0.782 -1.646; C 0.222 2.782 1.674; N 1.015 2.144 0.606; C 2.386 1.968 1.108; C 1.050 3.067 -0.539; H -0.791 2.961 1.327; H 0.685 3.737 1.939; H 0.199 2.142 2.551; H 3.024 1.580 0.320; H 2.771 2.935 1.445; H 2.384 1.270 1.941; H 1.697 2.671 -1.316; H 1.432 4.037 -0.206; H 0.047 3.191 -0.939"}}, {"species": "WF6", "name": "tungsten hexafluoride", "formula": "F6W", "spin": "singlet", "starts_relaxed": {"by the learned potential": 16, "by DFT, until clearly higher": 3}, "in_PBE0-D3(BJ)": {"bonds_to_the_centre": [{"ligand": "F", "count": 6, "distances_Å": {"W–F": 1.831}, "bond_order": 0.82, "relaxed_force_constant_N_per_m": 517, "ligand's_intrinsic_charge_e": -0.41}], "angles_degrees": {"F–W–F": [90, 180]}, "centre's_charge_e": {"intrinsic": 2.49, "Bader": 3.57}, "dipole_moment_D": 0.0, "highest_filled_level_eV": -12.77, "orbital_gap_eV": 8.29, "zero_point_energy_kJ_per_mol": 38.1, "entropy_at_298_K_J_per_mol_K": 353, "strongest_harmonic_infrared_bands_[cm⁻¹,km/mol]": [[246, 103], [716, 837]], "atoms_Å": "W 0.000 0.000 0.000; F -1.248 -1.282 -0.390; F 1.213 -0.853 -1.074; F 1.245 1.285 0.390; F -1.214 0.851 1.075; F 0.573 -0.989 1.431; F -0.570 0.990 -1.431"}}, {"species": "NMe3", "name": "trimethylamine", "formula": "C3H9N", "smiles": "CN(C)C", "spin": "singlet"}], "run_times": ["search over shapes, conformers and spins, with the learned potential OrbMol-v2, 3 runs (7 to 20 atoms): 18 to 169 s each on 4 vCPUs (AMD EPYC).", "PBE0-D3(BJ) relaxations and vibrations, in the DFT code (20 atoms): 866 s on 8 vCPUs (AMD EPYC).", "single points in four functionals, with PBE0's charges and bond orders, in the DFT code (20 atoms): 250 s on 8 vCPUs (AMD EPYC).", "PBE0-D3(BJ) relaxations and vibrations, in the DFT code, 2 runs (7 to 13 atoms): 19 to 402 s each on 4 vCPUs (AMD EPYC).", "single points in four functionals, with PBE0's charges and bond orders, in the DFT code, 2 runs (7 to 13 atoms): 40 to 54 s each on 4 vCPUs (AMD EPYC).", "PBE0 single points without and with spin–orbit coupling, in the DFT code (20 atoms): 37 s on 8 vCPUs (AMD EPYC).", "CCSD(T) in a triple-zeta basis, and MP2 in a quadruple-zeta one, in the DFT code (20 atoms): 38 s on one H200.", "PBE0 single points without and with spin–orbit coupling, in the DFT code, 2 runs (7 to 13 atoms): 5 to 6 s each on 4 vCPUs (AMD EPYC).", "CCSD(T) in a triple-zeta basis, and MP2 in a quadruple-zeta one, in the DFT code (7 atoms): 54 s on 16 vCPUs (AMD EPYC).", "CCSD(T) in a triple-zeta basis, and MP2 in a quadruple-zeta one, in the DFT code (13 atoms): 22 s on 8 vCPUs (AMD EPYC).", "PBE0-D3(BJ) single points of the two unrelaxed fragments, in the DFT code (7 atoms): 15 s on 8 vCPUs (AMD EPYC)."]}